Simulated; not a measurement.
{"material": "amorphous Si₈₂Ca₁₈ oxynitride with 73% N", "family": "silicate glasses and oxynitrides", "design": {"base": "Si", "second": "Ca", "second_percent": 18, "third": null, "third_percent": 0, "fourth": null, "fourth_percent": 0, "nitrogen": 73}, "nominal_atomic_percent": {"Ca": 7.71, "N": 41.71, "O": 15.43, "Si": 35.14}, "method": "One cell of this glass, which learned potentials quenched from the melt and DFT then relaxed. One cell's values scatter about the glass's. Springs kept the hot anions from pairing. So fast a quench leaves more disorder than a real glass has, and the composition may really crystallise or unmix. VASP then calculated the cells in r²SCAN+rVV10 at one k-point, without spin. A cell counts as relaxed if no force is over 0.15 eV/Å. A learned potential proposes how the ions follow a strain or a field, and directions in which it slides are pinned. That can leave one cell's modulus a fifth too high. The moduli are Voigt's averages, an upper bound. Neighbours are counted within 1.32 times the cation's usual distance to its three nearest anions, and their means are over the cations. The mean bond length averages each kind of bond's median. The formation energy is from the elements' crystals and molecules, whose runs had their own cutoff and k-meshes, with no correction. The electrons' responses are plain r²SCAN's. The spectrum is of independent electrons on a finer mesh, with the empty bands raised by HSE06's shift. Tauc's line is fitted where α is 30,000 to 200,000 per cm, and no gap is given where it ends well below the cells' lowest transitions. The index is at 633 nm, from ε∞ in a finite field, with that spectrum's dispersion.", "check_against_measurements": {"summary": "Against measurements on dense films and bulk glasses of oxides and oxynitrides, this method's mean error, and its root-mean-square error in a change, were: density 1% low and 5% (45 cases); Young's modulus 18% low and 21% (29 cases); index 1% high and 3% (34 cases); dielectric constant κ 3% low and 37% (76 cases); Tauc gap 13% low and 23% (31 cases, and 1 with no value). Over amorphous materials of all sorts, they were 1% high and 2% for 50 bond lengths, and 1% high and 13% for 53 coordination numbers. No formation energy or thermal conductivity was compared.", "properties": {"density": {"bar": "met", "least_change_taken_as_resolved": "12%"}, "Young's modulus": {"bar": "missed, with an error in a change of 21% (23% among films), against a bar of 11% and 64% for predicting no change", "least_change_taken_as_resolved": "26%"}, "refractive index": {"bar": "missed, with an error in a change of 4.1% among films, against a bar of 3.5% and 19% for predicting no change", "least_change_taken_as_resolved": "7%"}, "dielectric constant κ": {"bar": "missed, with an error in a change of 37% (45% among films), against a bar of 15% and 90% for predicting no change", "least_change_taken_as_resolved": "45%"}, "Tauc gap": {"bar": "missed, with an error in a change of 23%, against a bar of 9% and 39% for predicting no change", "least_change_taken_as_resolved": "26%"}, "mean bond length": {"bar": "missed, with an error in a change of 2.7% among films, against a bar of 2% and 22% for predicting no change", "least_change_taken_as_resolved": "4%"}, "mean coordination number": {"bar": "missed, with an error in a change of 13% (15% among films), against a bar of 10% and 69% for predicting no change", "least_change_taken_as_resolved": "17%"}}}, "atoms_in_the_cell": {"Ca": 8, "N": 40, "O": 16, "Si": 34}, "density_g_per_cm3": 2.976, "youngs_modulus_gpa": 193.826, "mean_coordination": 4.429, "mean_bond_length_angstrom": 1.922, "formation_energy_ev_per_atom": -1.711, "bulk_modulus_gpa": 128.054, "shear_modulus_gpa": 77.672, "failures": [], "structure_from_the_learned_potential": {"cubic_cell_side_angstrom": 10.531, "positions_angstrom": {"Ca": [[4.342, 2.677, 3.461], [3.481, 6.247, 2.665], [5.583, 5.531, 8.487], [9.34, 3.459, 7.601], [5.274, 10.236, 8.808], [5.993, 2.667, 6.936], [1.329, 0.946, 4.052], [0.008, 9.702, 8.627]], "N": [[9.209, 6.06, 1.94], [9.69, 5.45, 9.554], [10.362, 1.292, 7.251], [0.294, 8.147, 4.632], [4.616, 6.652, 5.399], [0.854, 9.844, 2.582], [8.443, 7.891, 8.56], [10.511, 2.796, 9.803], [8.41, 8.413, 3.802], [3.158, 4.607, 4.415], [7.053, 7.626, 6.236], [3.775, 0.588, 4.355], [0.705, 7.53, 8.557], [7.584, 2.758, 3.127], [7.574, 10.53, 2.268], [5.636, 9.101, 4.037], [6.897, 9.312, 10.506], [2.237, 2.229, 8.239], [1.689, 4.807, 8.626], [2.447, 2.723, 0.265], [9.177, 9.565, 6.388], [6.817, 7.454, 2.33], [4.603, 6.765, 0.739], [5.733, 3.962, 4.989], [4.547, 3.581, 9.304], [1.375, 7.097, 2.178], [8.21, 3.717, 0.528], [1.659, 2.914, 3.088], [3.507, 6.739, 8.615], [2.899, 8.397, 4.014], [1.914, 6.72, 6.306], [0.906, 4.713, 1.119], [4.172, 8.962, 6.309], [6.372, 4.863, 2.264], [7.217, 6.279, 10.47], [9.361, 0.547, 4.443], [7.919, 5.646, 4.42], [0.475, 5.313, 4.175], [9.801, 1.485, 1.736], [1.473, 0.274, 10.528]], "O": [[3.704, 9.952, 1.941], [1.289, 2.94, 5.715], [4.598, 1.031, 7.014], [7.48, 4.968, 7.149], [2.112, 0.366, 6.304], [9.615, 6.331, 6.551], [3.732, 3.996, 1.652], [5.657, 2.493, 1.097], [5.688, 7.783, 8.974], [9.583, 9.738, 0.376], [3.972, 4.303, 6.973], [3.555, 9.075, 10.017], [6.961, 10.053, 7.558], [8.152, 1.232, 10.254], [8.019, 1.98, 6.43], [4.158, 1.007, 10.429]], "Si": [[4.03, 9.676, 3.541], [1.38, 1.737, 6.877], [8.191, 6.823, 3.129], [7.008, 9.03, 2.997], [1.324, 8.376, 3.214], [7.153, 7.887, 9.749], [0.212, 0.013, 1.257], [1.982, 6.515, 8.096], [9.772, 6.821, 8.489], [9.516, 9.266, 4.713], [3.191, 10.343, 0.445], [4.213, 2.785, 0.228], [8.562, 1.259, 3.025], [4.204, 7.548, 9.852], [0.344, 5.829, 2.354], [0.6, 4.509, 9.946], [5.554, 8.124, 5.511], [3.769, 0.136, 5.999], [1.49, 1.878, 9.759], [9.112, 0.818, 6.199], [1.63, 3.98, 4.396], [2.099, 3.588, 1.64], [6.096, 6.336, 1.303], [0.462, 6.606, 5.37], [8.004, 10.327, 0.579], [9.223, 2.348, 0.334], [4.385, 4.926, 5.445], [8.613, 5.414, 0.409], [6.945, 4.306, 3.881], [3.137, 3.759, 8.35], [7.857, 8.833, 7.176], [6.914, 3.376, 1.609], [7.889, 6.098, 6.067], [3.185, 7.666, 5.605]]}}, "structure_relaxed_by_dft": {"cubic_cell_side_angstrom": 10.529, "positions_angstrom": {"Ca": [[4.346, 2.678, 3.461], [3.494, 6.243, 2.666], [5.576, 5.532, 8.475], [9.337, 3.46, 7.61], [5.282, 10.243, 8.811], [5.995, 2.667, 6.93], [1.332, 0.948, 4.07], [0.008, 9.696, 8.631]], "N": [[9.209, 6.073, 1.934], [9.684, 5.445, 9.552], [10.352, 1.297, 7.265], [0.292, 8.132, 4.618], [4.615, 6.649, 5.399], [0.844, 9.847, 2.593], [8.444, 7.89, 8.56], [10.512, 2.794, 9.802], [8.408, 8.421, 3.791], [3.156, 4.593, 4.418], [7.061, 7.626, 6.233], [3.763, 0.586, 4.365], [0.709, 7.53, 8.56], [7.584, 2.763, 3.13], [7.573, 0.005, 2.27], [5.634, 9.114, 4.046], [6.891, 9.315, 10.496], [2.24, 2.229, 8.238], [1.687, 4.806, 8.618], [2.446, 2.71, 0.265], [9.191, 9.562, 6.389], [6.8, 7.449, 2.345], [4.6, 6.764, 0.729], [5.733, 3.97, 4.986], [4.548, 3.581, 9.3], [1.388, 7.091, 2.166], [8.214, 3.722, 0.532], [1.666, 2.9, 3.088], [3.508, 6.74, 8.595], [2.898, 8.391, 4.011], [1.905, 6.716, 6.301], [0.901, 4.7, 1.119], [4.169, 8.961, 6.303], [6.37, 4.864, 2.264], [7.212, 6.283, 10.468], [9.358, 0.547, 4.445], [7.925, 5.648, 4.418], [0.471, 5.307, 4.163], [9.798, 1.486, 1.738], [1.469, 0.268, 0.003]], "O": [[3.699, 9.947, 1.943], [1.284, 2.937, 5.715], [4.593, 1.034, 7.025], [7.487, 4.969, 7.149], [2.104, 0.356, 6.314], [9.619, 6.332, 6.539], [3.73, 3.99, 1.654], [5.66, 2.494, 1.093], [5.684, 7.782, 8.968], [9.575, 9.738, 0.378], [3.978, 4.303, 6.972], [3.561, 9.078, 10.01], [6.958, 10.055, 7.543], [8.151, 1.237, 10.254], [8.025, 1.99, 6.423], [4.16, 1.002, 10.434]], "Si": [[4.027, 9.672, 3.545], [1.374, 1.736, 6.884], [8.192, 6.828, 3.128], [6.998, 9.034, 3.0], [1.327, 8.372, 3.205], [7.149, 7.886, 9.743], [0.208, 0.015, 1.262], [1.979, 6.51, 8.09], [9.772, 6.822, 8.499], [9.523, 9.259, 4.707], [3.185, 10.339, 0.446], [4.214, 2.786, 0.228], [8.561, 1.26, 3.027], [4.197, 7.546, 9.84], [0.347, 5.83, 2.342], [0.605, 4.511, 9.944], [5.557, 8.12, 5.514], [3.761, 0.136, 6.011], [1.49, 1.87, 9.751], [9.112, 0.815, 6.201], [1.624, 3.972, 4.393], [2.093, 3.575, 1.637], [6.092, 6.339, 1.302], [0.459, 6.599, 5.361], [7.992, 10.331, 0.582], [9.224, 2.353, 0.335], [4.384, 4.925, 5.444], [8.61, 5.42, 0.411], [6.948, 4.311, 3.881], [3.137, 3.758, 8.347], [7.864, 8.834, 7.172], [6.914, 3.377, 1.609], [7.894, 6.1, 6.065], [3.183, 7.662, 5.609]]}}, "run_times": ["melt and quench on the learned potential PET-MAD-S 1.6 (with VASP's single points, to correct its pressure), 6 runs (98 to 101 atoms): 3,127 to 6,539 s each on 4 vCPUs (AMD EPYC, Intel Xeon).", "r²SCAN+rVV10 relaxation in VASP, 6 runs (98 to 101 atoms): 208 to 430 s each on 16 vCPUs (AMD EPYC, Intel Xeon).", "r²SCAN response to a field in VASP, 4 runs (100 to 101 atoms): 634 to 954 s each on 16 vCPUs (AMD EPYC, Intel Xeon).", "r²SCAN+rVV10 force constants in VASP, 4 runs (100 to 101 atoms): 380 to 786 s each on 16 vCPUs (AMD EPYC, Intel Xeon).", "r²SCAN+rVV10 elastic constants in VASP, 6 runs (98 to 101 atoms): 723 to 934 s each on 16 vCPUs (AMD EPYC).", "HSE06 levels in VASP, 4 runs (100 to 101 atoms): 120 to 195 s each on 16 vCPUs (AMD EPYC, Intel Xeon).", "r²SCAN optical spectrum in VASP, 4 runs (100 to 101 atoms): 455 to 483 s each on 16 vCPUs (AMD EPYC, Intel Xeon)."]}